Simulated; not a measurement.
{"formula": "K2PaF7", "space_group": "C2/c", "property": "phonon spectrum", "method": {"name": "harmonic phonons by finite displacements in r²SCAN", "program": "The DFT code for the forces and phonopy 4.13 for the interpolation, with our own scripts for the force constants and sums", "known_error": "In our tests of r²SCAN on insulators without moments, the highest optical frequency at Γ, without any longitudinal shift, was typically 1.3% from the measured one (91 crystals) and the entropy at 298 K 1.2% (62), with nine in ten within about 6 and 4%, but one soft polar mode was 30% too low."}, "notes": ["The force constants are from frozen waves at 6 distinct wavevectors, on a superlattice that is at least 13 Å across.", "The LO–TO splitting is from Born charges and ε∞ found by perturbation theory with r²SCAN.", "The sums over the modes are given whether or not the crystal survives to each temperature, and leave out anharmonicity and thermal expansion.", "An instability between the calculated wavevectors could be missed, as could a weak one to a uniform strain.", "The Debye temperature is that of a Debye spectrum with the same mean frequency, and can lie far from the usual one, which rests on the sound waves.", "The dispersion's lines are in the reciprocal axes of the conventional cell, and run from Γ up to the wave that doubles the primitive cell. A point with * is interpolated, which is least sure for the lowest branches, and can make a real mode imaginary. At ζ = 0 the longitudinal modes have their shift for that direction.", "Wavevectors q are in the reciprocal axes of the conventional cell.", "The vibrations are calculated without spin–orbit coupling, which can shift them with such heavy atoms.", "The remaining notes are on the crystal's structure and ground state.", "Few compounds of Pa have been made, so a missing competing phase is likelier than usual.", "Where empty 5f levels set the gap, that in r²SCAN can be far narrower than a hybrid functional's, and we haven't tested it against measurement.", "With spin–orbit coupling a gap in r²SCAN is usually too narrow, so it needn't be nearer the real one than the gap without."], "structure": {"cell": {"a": 13.697, "b": 6.71, "c": 8.14, "beta": 125.32}, "sites": [["K", "8f", 0.1758, 0.008, 0.2479], ["Pa", "4e", 0, 0.5243, 0.25], ["F", "4e", 0, 0.8516, 0.25], ["F", "8f", 0.0766, 0.3647, 0.068], ["F", "8f", 0.1142, 0.2768, 0.4342], ["F", "8f", 0.1783, 0.3828, 0.8539]], "relaxed_in": "r²SCAN", "starting_structure": "a measured one from the Crystallography Open Database"}, "values": {"has_imaginary_modes": false, "highest_frequency_cm-1": 545, "optical_frequencies_at_gamma_cm-1": [61, 61, 65, 72, 86, 88, 90, 98, 105, 106, 110, 111, 122, 128, 129, 136, 140, 150, 156, 156, 157, 160, 167, 179, 180, 188, 199, 202, 207, 208, 209, 237, 249, 253, 256, 266, 274, 292, 295, 300, 307, 329, 343, 350, 354, 368, 372, 373, 383, 385, 395, 398, 401, 410, 445, 529, 543], "frequencies_at_zone_boundary_cm-1": {"q = (1/2, 1/2, 0)": [30, 39, 44, 66, 67, 69, 83, 84, 89, 94, 100, 102, 109, 112, 112, 113, 121, 128, 133, 135, 145, 148, 158, 163, 165, 171, 182, 182, 189, 192, 203, 210, 211, 216, 233, 247, 253, 259, 262, 273, 293, 300, 304, 307, 334, 338, 342, 357, 364, 373, 373, 386, 390, 398, 416, 420, 436, 496, 530, 544], "q = (1, 0, 0)": [34, 37, 46, 56, 60, 72, 80, 83, 89, 97, 98, 105, 107, 123, 125, 127, 133, 134, 134, 136, 136, 149, 152, 156, 163, 166, 176, 178, 186, 195, 197, 205, 216, 219, 240, 246, 251, 263, 264, 282, 298, 301, 303, 305, 333, 341, 358, 363, 365, 370, 381, 381, 387, 392, 398, 415, 416, 510, 530, 545], "q = (0, 0, 1/2)": [41, 41, 45, 45, 65, 65, 80, 80, 87, 87, 99, 99, 114, 114, 119, 119, 136, 136, 140, 140, 151, 151, 158, 158, 164, 164, 183, 183, 198, 198, 207, 207, 219, 219, 244, 244, 256, 256, 274, 274, 288, 288, 307, 307, 338, 338, 360, 360, 368, 368, 381, 381, 392, 392, 404, 404, 463, 463, 539, 539], "q = (1, 0, 1/2)": [42, 42, 51, 51, 77, 77, 87, 87, 92, 92, 100, 100, 112, 112, 121, 121, 128, 128, 134, 134, 146, 146, 158, 158, 162, 162, 180, 180, 197, 197, 212, 212, 230, 230, 240, 240, 252, 252, 278, 278, 292, 292, 302, 302, 339, 339, 359, 359, 366, 366, 379, 379, 390, 390, 405, 405, 465, 465, 540, 540], "q = (1/2, 1/2, 1/2)": [46, 52, 54, 64, 66, 73, 81, 87, 94, 97, 97, 101, 104, 109, 112, 115, 127, 128, 136, 138, 143, 148, 157, 160, 166, 170, 179, 182, 194, 201, 202, 215, 220, 224, 237, 237, 249, 260, 269, 270, 292, 293, 303, 304, 335, 336, 350, 355, 361, 369, 377, 383, 385, 394, 428, 446, 453, 454, 539, 540]}, "dispersion_cm-1": {"(ζ, 0, 0)": {"ζ = 0": [0, 0, 0, 61, 61, 71, 86, 88, 88, 90, 98, 105, 106, 110, 111, 122, 128, 130, 137, 141, 150, 156, 156, 160, 167, 168, 179, 180, 190, 199, 202, 207, 208, 221, 237, 253, 255, 256, 266, 274, 295, 295, 302, 307, 329, 343, 350, 354, 368, 372, 373, 384, 385, 395, 398, 401, 445, 518, 529, 543], "ζ = 1/2*": [21, 26, 44, 55, 61, 72, 82, 84, 91, 94, 98, 102, 103, 116, 121, 125, 130, 131, 133, 140, 142, 152, 153, 162, 166, 167, 178, 181, 183, 201, 202, 206, 210, 220, 236, 248, 253, 260, 267, 279, 296, 297, 302, 309, 331, 342, 353, 356, 367, 369, 373, 381, 387, 400, 401, 407, 431, 513, 530, 543], "ζ = 1": [34, 37, 46, 56, 60, 72, 80, 83, 89, 97, 98, 105, 107, 123, 125, 127, 133, 134, 134, 136, 136, 149, 152, 156, 163, 166, 176, 178, 186, 195, 197, 205, 216, 219, 240, 246, 251, 263, 264, 282, 298, 301, 303, 305, 333, 341, 358, 363, 365, 370, 381, 381, 387, 392, 398, 415, 416, 510, 530, 545]}, "(0, ζ, 0)": {"ζ = 0": [0, 0, 0, 61, 61, 65, 71, 86, 88, 90, 98, 105, 106, 111, 113, 128, 129, 135, 137, 140, 150, 156, 157, 160, 164, 167, 180, 184, 188, 202, 203, 207, 208, 209, 240, 249, 253, 266, 266, 274, 292, 295, 300, 307, 329, 343, 350, 355, 368, 373, 380, 383, 385, 395, 401, 410, 445, 500, 529, 543], "ζ = 1/2*": [3, 40, 58, 62, 65, 70, 80, 84, 91, 93, 94, 105, 110, 112, 112, 118, 121, 125, 131, 136, 138, 151, 161, 163, 167, 168, 180, 184, 190, 193, 205, 207, 212, 215, 234, 245, 251, 259, 266, 272, 293, 299, 304, 307, 334, 340, 342, 356, 362, 371, 376, 380, 392, 392, 417, 421, 462, 479, 529, 544], "ζ = 1": [34, 37, 46, 56, 60, 72, 80, 83, 89, 97, 98, 105, 107, 123, 125, 127, 133, 134, 134, 136, 136, 149, 152, 156, 163, 166, 176, 178, 186, 195, 197, 205, 216, 219, 240, 246, 251, 263, 264, 282, 298, 301, 303, 305, 333, 341, 358, 363, 365, 370, 381, 381, 387, 392, 398, 415, 416, 510, 530, 545]}, "(0, 0, ζ)": {"ζ = 0": [0, 0, 0, 61, 61, 69, 71, 86, 88, 90, 98, 105, 110, 111, 122, 122, 128, 137, 138, 150, 156, 156, 156, 160, 167, 175, 179, 180, 199, 202, 207, 208, 209, 217, 237, 253, 256, 258, 266, 274, 292, 295, 305, 307, 329, 343, 354, 368, 372, 372, 373, 385, 392, 395, 398, 401, 445, 486, 529, 543], "ζ = 1/4*": [17, 24, 45, 57, 58, 70, 72, 81, 88, 89, 91, 104, 107, 118, 126, 126, 131, 132, 138, 147, 153, 154, 158, 158, 166, 168, 180, 185, 194, 202, 204, 207, 213, 230, 231, 252, 253, 257, 269, 275, 291, 291, 304, 309, 333, 341, 356, 365, 369, 371, 376, 384, 392, 395, 400, 402, 450, 479, 533, 542], "ζ = 1/2": [41, 41, 45, 45, 65, 65, 80, 80, 87, 87, 99, 99, 114, 114, 119, 119, 136, 136, 140, 140, 151, 151, 158, 158, 164, 164, 183, 183, 198, 198, 207, 207, 219, 219, 244, 244, 256, 256, 274, 274, 288, 288, 307, 307, 338, 338, 360, 360, 368, 368, 381, 381, 392, 392, 404, 404, 463, 463, 539, 539]}}, "density_of_states": {"bin_width_cm-1": 40, "percent_of_modes": [2, 9, 15, 13, 11, 9, 8, 7, 6, 10, 4, 2, 1, 3]}, "mean_frequency_cm-1": 227, "mean_frequency_by_element_cm-1": {"K": 122, "Pa": 145, "F": 269}, "debye_temperature_of_the_mean_frequency_K": 436, "widest_gap_cm-1": 19, "branch_groups": [{"branches": 44, "range_cm-1": [0, 310], "kinetic_energy_percent": {"F": 61, "K": 27, "Pa": 12}}, {"branches": 14, "range_cm-1": [329, 517], "kinetic_energy_percent": {"F": 94}}, {"branches": 2, "range_cm-1": [529, 545], "kinetic_energy_percent": {"F": 99}}], "zero_point_energy_meV_per_atom": 42.2, "vibrational_free_energy_meV_per_atom": {"50 K": 42, "100 K": 38, "200 K": 22, "298 K": -3, "600 K": -122, "1000 K": -338}, "vibrational_entropy_J_per_K_mol_atoms": {"50 K": 3.2, "100 K": 9.5, "200 K": 20.7, "298 K": 29.1, "600 K": 45.4, "1000 K": 57.9}, "isochoric_heat_capacity_J_per_K_mol_atoms": {"50 K": 5.8, "100 K": 12.6, "200 K": 19.5, "298 K": 22.1, "600 K": 24.2, "1000 K": 24.7}, "isochoric_specific_heat_at_298_K_J_per_g_K": 0.5, "mean_on_site_force_constant_N_per_m": {"K": 39, "Pa": 507, "F": 98}, "rms_displacement_along_one_axis_at_298_K_Å": {"K": 0.147, "Pa": 0.1, "F": 0.147}, "rms_displacement_along_one_axis_at_0_K_Å": {"K": 0.064, "Pa": 0.031, "F": 0.069}, "rms_displacement_by_axis_at_298_K_Å": {"K": {"a": 0.127, "b": 0.134, "c": 0.156}, "Pa": {"a": 0.096, "b": 0.099, "c": 0.094}, "F": {"a": 0.136, "b": 0.139, "c": 0.151}}}, "ground_state": {"method": "r²SCAN", "program": "dft", "energy_above_hull_meV_per_atom": 0, "magnetic_order": "none"}, "notes_on_the_results": {"notes": ["The optical frequencies at Γ are without the shift of the longitudinal modes, which takes none above the highest.", "The zone's boundary is listed only where a wave doubles the cell. The softest mode there has 59% of its kinetic energy on Pa, 31% on F and 10% on K. F moves furthest."]}, "run_times": {"this_property": ["r²SCAN single point, 33 runs (20 atoms, 48 k-points): 18 to 31 s each on 4 vCPUs (AMD EPYC), summing to 15 min.", "r²SCAN single point, 107 runs (40 atoms, 24 k-points): 11 to 25 s each on 16 vCPUs (AMD EPYC), summing to 32 min.", "r²SCAN DFPT permittivity and Born charges with their ground state (20 atoms, 36 k-points): 2.4 min on 16 vCPUs (AMD EPYC).", "phonopy, phonon spectrum and thermal properties from given force constants (20 atoms): 7 s on 4 vCPUs (AMD EPYC).", "phonopy, phonon density of states from given force constants (20 atoms): 4 s on 4 vCPUs (AMD EPYC).", "phonopy, phonon dispersion from given force constants (20 atoms): 1 s on 4 vCPUs (AMD EPYC).", "Together these used 10 vCPU-hours."]}}